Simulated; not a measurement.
{"formula": "Yb2O2S", "space_group": "P-3m1", "property": "lattice thermal conductivity", "of": {"temperature_K": 300}, "method": {"name": "the phonons' Boltzmann equation with three-phonon, four-phonon and isotope scattering but none by electrons or spins, and wave-like tunnelling between branches, on forces from r²SCAN", "program": "The DFT code, phono3py 4.13 and FourPhonon 1.3, with our own scripts for the force constants", "known_error": "In our test of r²SCAN near 300 K on 44 crystals that are bonded in three dimensions, it lay typically 13% above single crystals' measured values and 50% above polycrystals', and one in ten was off by a factor of 2. None of those was a metal or a magnet, or held hydrogen."}, "notes": ["The conductivity is a mean over directions, for the perfect lattice as it is at 0 K, whether or not that survives to this temperature.", "The force constants were fitted to the forces in 68 randomly displaced supercells, without the long-range forces of Born charges, which need a gap.", "The forces are those of the antiferromagnetic state that was calculated, at 0 K. Heat that the spins carry is left out, and so is their scattering of phonons. That scattering would lower the lattice's part, above all where the spins are disordered.", "In r²SCAN the crystal has no gap, or one of under 0.1 eV. Heat that electrons carry, which is most of a good metal's, is left out, and so is their scattering of phonons. In our test, InAs, InSb and black phosphorus, whose calculated gaps are under 0.1 eV, came within 13% of their measured conductivities. Cu, TiC and θ-TaN came within 15% of the lattice's part in published calculations that have that scattering, but W was 4 times as high. Al was about 2 to 3.5 times as high as published even without it. TiN, HfN, TaC and NbC, which were checked for their high values, were 4 to 9 times as high as published lattice parts.", "The strongest bonds set the cubic forces' share, which says little of a loosely held atom.", "The carriers' medians are weighted by the heat that each mode carries, and that of the free path needn't be the product of the other two. These medians follow whichever modes still carry the heat, so more scattering can raise them.", "Branches are counted from the lowest at each wavevector.", "The phonons' mesh has 2,601 wavevectors, and a listed mode's share of the heat is that of all its equivalent wavevectors together. The modes nearest Γ also stand for the longer waves that the mesh misses, so their shares, and those of the lowest frequencies, depend on the mesh.", "The grains' walls are taken to scatter every phonon. The values by axis within one grain include tunnelling.", "The crystal is taken as perfectly ordered, and any mixing of its elements on one kind of site, as in a solid solution, would usually lower the conductivity, and greatly if their masses differ widely.", "The heat capacity and the diffusivity too are the vibrations' alone.", "The supercells' electrons are smeared by 0.2 eV, which weakens any anomaly that comes from the Fermi surface.", "Wavevectors q are in the reciprocal axes of the conventional cell.", "The values leave out spin–orbit coupling.", "The remaining notes are on the crystal's structure and ground state.", "r²SCAN binds trivalent Yb too weakly, by about 0.6 eV for each Yb atom beyond its usual error, and divalent YbCl₂ by 0.4, in our tests against measurement. It also puts Yb's filled 4f levels too high, which narrows the gap of a compound of divalent Yb or closes it.", "The ground state's two gaps alone don't show whether spin–orbit coupling has inverted the bands.", "Beside the open 4f shell of trivalent Ce, Eu or Yb, the gap in r²SCAN usually opens at the 4f levels, and was 4 to 8 times too narrow in our tests on five oxides.", "r²SCAN can choose the wrong magnetic order, or give one to a crystal that really has none."], "caution": "The crystal's structure or ground state is in some doubt; see the notes after the results.", "values": {"conductivity_W_per_m_K": 15, "conductivity_by_axis_W_per_m_K": {"a": 17, "b": 17, "c": 9.8}, "isotopically_pure_conductivity_W_per_m_K": 15, "conductivity_in_100_nm_grains_W_per_m_K": 8.3, "conductivity_by_axis_within_one_100_nm_grain_W_per_m_K": {"a": 10, "b": 10, "c": 4.0}, "frequency_below_which_heat_is_carried_in_100_nm_grains_cm-1": {"50%": 84, "90%": 161}, "percent_of_heat_by_the_lowest_three_branches_in_100_nm_grains": 75, "lattice_thermal_diffusivity_mm2_per_s": 6.5, "isochoric_heat_capacity_MJ_per_m3_K": 2.27, "heat_carriers": {"median_free_path_nm": 68, "median_speed_km_per_s": 2.3, "median_lifetime_ps": 29, "percent_of_heat_capacity_that_carries_half_the_heat": 2.1}, "frequency_below_which_heat_is_carried_cm-1": {"50%": 68, "90%": 132}, "percent_of_heat_by_frequency_cm-1": {"0 to 20": 2, "20 to 40": 19, "40 to 60": 21, "60 to 80": 21, "80 to 100": 16, "100 to 120": 7, "120 to 140": 4, "140 to 160": 2, "160 to 180": 3, "over 180": 3}, "percent_of_heat_by_branch": {"1": 29, "2": 25, "3": 30, "4": 4, "5": 5, "6": 3, "7 to 15": 3}, "modes_that_carry_the_most_heat": [{"branch": 3, "at": "q = (1/17, 0, 0)", "equivalent_wavevectors": 6, "frequency_cm-1": 30, "speed_km_per_s": 4.9, "lifetime_ps": 120, "percent_of_heat": 4.5}, {"branch": 3, "at": "q = (0, 0, 1/9)", "equivalent_wavevectors": 2, "frequency_cm-1": 27, "speed_km_per_s": 4.6, "lifetime_ps": 370, "percent_of_heat": 4.3}, {"branch": 3, "at": "q = (1/17, 0, 1/9)", "equivalent_wavevectors": 6, "frequency_cm-1": 41, "speed_km_per_s": 4.7, "lifetime_ps": 93, "percent_of_heat": 2.7}, {"branch": 1, "at": "q = (0, 1/17, 1/9)", "equivalent_wavevectors": 6, "frequency_cm-1": 23, "speed_km_per_s": 2.7, "lifetime_ps": 200, "percent_of_heat": 1.9}, {"branch": 1, "at": "q = (1/17, 0, 0)", "equivalent_wavevectors": 6, "frequency_cm-1": 16, "speed_km_per_s": 2.6, "lifetime_ps": 140, "percent_of_heat": 1.5}, {"branch": 3, "at": "q = (1/17, 1/17, 1/9)", "equivalent_wavevectors": 12, "frequency_cm-1": 58, "speed_km_per_s": 4.4, "lifetime_ps": 35, "percent_of_heat": 1.5}, {"branch": 1, "at": "q = (1/17, 0, 1/9)", "equivalent_wavevectors": 6, "frequency_cm-1": 22, "speed_km_per_s": 2.7, "lifetime_ps": 130, "percent_of_heat": 1.3}, {"branch": 3, "at": "q = (0, 1/17, 1/9)", "equivalent_wavevectors": 6, "frequency_cm-1": 41, "speed_km_per_s": 4.7, "lifetime_ps": 43, "percent_of_heat": 1.3}], "heat_capacity_weighted_anharmonic_linewidth_percent_of_frequency": 1.1, "cubic_forces_at_classical_thermal_displacements_percent_of_harmonic": 16, "four_phonon_percent_of_heat_carrying_phonons_scattering": 6, "tunnelling_percent_of_conductivity": 0}, "structure": {"cell": {"a": 3.726, "c": 6.475}, "sites": [["Yb", "2d", "1/3", "2/3", 0.2822], ["O", "2d", "1/3", "2/3", 0.6296], ["S", "1a", 0, 0, 0]], "relaxed_in": "r²SCAN", "starting_structure": "a calculated one from the Materials Project"}, "ground_state": {"method": "r²SCAN", "program": "dft", "energy_above_hull_meV_per_atom": 0, "magnetic_order": "antiferromagnetic", "kind_of_order_is_decided_in_this_method": false}, "notes_on_the_results": {"notes": ["The conductivity would be 6% higher without four-phonon scattering, and 4% lower in the relaxation-time approximation.", "Our own correction for the longest sound waves, which phono3py's mesh samples poorly, gives 8% of the conductivity.", "By the fitted force constants, the lowest optical mode at Γ is 103 cm⁻¹, moving the atoms mostly perpendicular to c, with 98% of its kinetic energy on Yb; and the lowest mode of the waves that double the cell, at A, is 59 cm⁻¹, moving the atoms mostly perpendicular to c, with 93% of its kinetic energy on Yb. A mode can be low because its atoms are heavy, so these shares needn't show which atom is held most loosely.", "A separate calculation of its harmonic spectrum, by frozen waves, found no imaginary mode at its own wavevectors.", "The remaining notes are on the crystal's structure and ground state.", "The magnetic order is undecided, since the lowest states are too close to rank with confidence."]}, "run_times": {"this_property": ["Drawing of randomly displaced supercells: 1 s on 4 vCPUs (AMD EPYC).", "r²SCAN single point, 72 runs (spin-polarised): from 39 s (30 atoms, 42 k-points) to 5.0 min (50 atoms, 28 k-points) on 16 vCPUs, summing to 99 min.", "phono3py and FourPhonon, phonon Boltzmann transport with three-phonon scattering and randomly sampled four-phonon processes, after a fit of force constants to given forces (5 atoms, 2,601 three-phonon q-points): 3.1 min on 16 vCPUs (AMD EPYC).", "Together these used 27 vCPU-hours."]}}